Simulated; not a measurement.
{"formula": "BaMg5Bi4", "space_group": "P-3m1", "property": "point defect", "of": {"defect": "interstitial Bi"}, "method": {"name": "HSE06 supercell at one k-point, with the atoms held where r²SCAN+rVV10 left them after a search in PBEsol, and corrected for its size", "program": "VASP 6.6.1, with our DFT code for the band gap and the permittivities, and pydefect 0.10.1 for the correction"}, "notes": ["Charges from +1 to −3 were calculated, in a supercell of 60 atoms whose images lie 9.5 Å apart. There, at one mean-value k-point, away from Γ, VASP relaxed 18 defect structures with PBEsol, and then, with r²SCAN+rVV10, the best at each charge that the defect held. A relaxation stops, often at its first step in the second functional, once it is predicted to gain under 4 meV more in the first or 8 meV in the second, and that gain is counted. One that runs out of steps may have up to 50 meV left. The size correction (after Kumagai and Oba) uses a static permittivity of 23 to 24 by axis.", "Each charge's spin was chosen at a k-point that splits degenerate levels, and in PBEsol unless another came close there, so a higher one may be the true one. Only its likeliest places were calculated, so a lower one may have been missed. Only the nearest neighbours are listed, so longer bonds may be left out.", "The remaining notes are on the crystal's structure and ground state.", "Without spin–orbit coupling, the gap in r²SCAN+rVV10 of a compound of Pb, Bi or Po can be far wider than the real one, as it is in PbTe and Bi₂Te₃.", "With spin–orbit coupling a gap in r²SCAN+rVV10 is usually too narrow, so it needn't be nearer the real one than the gap without."], "caution": "Some of these results are doubtful; see the notes after them.", "structure": {"cell": {"a": 4.756, "c": 15.643}, "sites": [["Ba", "1a", 0, 0, 0], ["Mg", "1b", 0, 0, 0.5], ["Mg", "2d", "1/3", "2/3", 0.2048], ["Mg", "2d", "1/3", "2/3", 0.67], ["Bi", "2d", "1/3", "2/3", 0.3962], ["Bi", "2d", "1/3", "2/3", 0.8581]], "relaxed_in": "r²SCAN+rVV10", "starting_structure": "a calculated one, made by putting other elements into a structure from the Materials Project or the Crystallography Open Database and relaxing it with the learned potential PET-OMat"}, "values": {"host_band_gap_eV": 0.59, "stable_charges": null, "transition_levels": [{"charges": "+1/0", "above_valence_band_eV": 0.45, "below_conduction_band_eV": 0.14}, {"charges": "0/-1", "above_valence_band_eV": 0.55, "below_conduction_band_eV": 0.04}]}, "ground_state": {"method": "r²SCAN+rVV10", "program": "our DFT code", "energy_above_hull_meV_per_atom": 7, "magnetic_order": "none"}, "notes_on_the_results": {"notes": ["VASP then ran HSE06 on four of the defect's structures and on the perfect cell, with the atoms held. Those are the states that were stable in r²SCAN or might become so, and the hybrid hasn't tested any other charge. The valence-band top is the perfect cell's highest level, moved by r²SCAN's step from its k-point to the true top, and the gap of 0.6 eV is HSE06's by our DFT code. Spin–orbit coupling is left out, and may narrow that gap by up to about 1 eV.", "The study in r²SCAN has these doubts. At a charge of 0 the electron is loosely trapped. In our tests such ones came out up to 1.1 eV deeper than in HSE06, so that charge's energy and levels aren't settled. A separate search, for the crystal's doping limits, found this defect lower, with a formation energy at the valence-band top of 1.33 eV at a charge of +3. So which charges are stable isn't settled, nor is any level or energy that this undercuts. The hybrid ran only on its structures, so a level beside a charge of +3 isn't settled here either.", "As the Fermi level rises through the gap, the defect's charge seems to go from +1 to 0, then −1. (+1/0) lies 0.45 eV above the valence-band top and 0.14 eV below the conduction-band bottom. (0/−1) lies 0.55 eV above the valence-band top and 0.04 eV below the conduction-band bottom.", "Counting from the valence-band top, the study from r²SCAN+rVV10's energies, in the same gap, has (+1/0) at 0.30 eV. That study's energy at a charge of 0 isn't plain r²SCAN's, whose self-interaction tends to spread a carrier. The trapped electron's energy is taken from its orbital, as calculated in the same structure without that carrier. Not all of that study's levels are settled.", "At a charge of −1, it has 5 Mg at 2.73 to 3.29 Å and 2 Bi at 3.13 to 3.22 Å, and one Mg atom has moved 0.8 Å away from it. At a charge of 0, with one unpaired electron and 61% of the atoms' spin on two Bi, it has 4 Mg at 2.78 to 3.04 Å and 2 Bi at 3.12 to 3.21 Å, and 2 Mg atoms have moved 0.6 to 0.7 Å away from it. At a charge of +1, it has 4 Mg at 2.79 to 3.06 Å and 3 Bi at 3.13 to 3.22 Å, and one Mg atom has moved 0.8 Å away from it.", "No starting structure put a second electron into the first one's distortion, so a state with two may lie lower than any here, which would deepen its level or add one.", "The charge 0 is stable by only 0.05 eV, which is within this method's error, so it may not be stable at all. The level (0/−1) lies so near the conduction-band bottom that the charge −1 may not be stable."], "on_the_method": {"known_error": "This sort of defect wasn't checked systematically, but donors' levels deeper than 0.1 eV were 0.3 eV from measured ones on average, and anion vacancies' 0.5 eV."}}, "run_times": {"this_property": ["Our DFT code, r²SCAN single point, 2 runs (10 atoms): 6 s (36 k-points) and 8 s (144 k-points) on 4 vCPUs (AMD EPYC).", "Our DFT code, r²SCAN single point with band energies (10 atoms, 98 k-points, bands at 76 k-points): 11 s on 16 vCPUs (AMD EPYC).", "Our DFT code, r²SCAN single point with band energies, 3 runs (10 atoms, 98 k-points): from 8 s (bands at 5 k-points) to 12 s (bands at 26 k-points) on 4 vCPUs (AMD EPYC), summing to 31 s.", "Our DFT code, HSE06 single point with band energies (10 atoms, 72 k-points, bands at 1 k-point): 69 s on 16 vCPUs (AMD EPYC).", "Our DFT code, r²SCAN single point with band energies (10 atoms, 72 k-points, bands at 4 k-points): 5 s on 4 vCPUs (AMD EPYC).", "Our DFT code, r²SCAN DFPT Γ-point phonons, permittivity and Born charges with their ground state (10 atoms, 144 k-points, 1,125-point k-mesh for the density and further k-points of its own for the field's response): 2.6 min on 16 vCPUs (AMD EPYC).", "pydefect, finite-size charge corrections, 29 runs: 2 to 3 s each on 4 vCPUs, summing to 64 s.", "Its runs, timed or not, include those on the perfect crystal, and the semilocal search for the defect's structures."]}}